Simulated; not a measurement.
{"formula": "Li2Ta3N5", "space_group": "C2/m", "property": "Bader charges", "method": {"name": "r²SCAN, with Bader's analysis of the density", "program": "our DFT code", "known_error": "In our tests on over 100 crystals, our DFT code's and VASP's mean charges of an element differed by 0.01 e in the median, and by about 0.3 e at most, in perchlorates, where our DFT code's match a calculation with all the electrons."}, "notes": ["Sites are numbered by element in the order of the structure's list, and are given only where an element's atoms differ by 0.05 e or more.", "A Bader charge is not an oxidation state: in a salt it's usually smaller, and in an alloy it also counts how the atoms share the space.", "Our own script averages the atoms' charges, and gives any maximum of the density on a bond between two like atoms of a non-metal or metalloid to those atoms.", "Electrons between the atoms, as in an electride, count as an atom's unless the density has a maximum there.", "The values leave out spin–orbit coupling."], "values": {"mean_charges_e": {"Li": 0.88, "Ta": 2.4, "N": -1.79}, "charges_of_unlike_sites_e": {"Ta1": 2.44, "Ta2": 2.28, "Ta3": 2.47, "N1": -1.77, "N2": -1.81, "N3": -1.8, "N4": -1.76, "N5": -1.83}, "mean_basin_volumes_Å3": {"Li": 2.8, "Ta": 10.1, "N": 12.7}}, "structure": {"cell": {"a": 9.818, "b": 4.194, "c": 9.634, "beta": 91.06}, "sites": [["Li", "4i", 0.0429, 0, 0.3465], ["Li", "4i", 0.1481, 0, 0.0474], ["Ta", "4i", 0.263, 0, 0.755], ["Ta", "4i", 0.358, 0, 0.4528], ["Ta", "4i", 0.4451, 0, 0.144], ["N", "4i", 0.0693, 0, 0.8439], ["N", "4i", 0.1546, 0, 0.5492], ["N", "4i", 0.2501, 0, 0.2492], ["N", "4i", 0.3622, 0, 0.9461], ["N", "4i", 0.4539, 0, 0.6541]], "relaxed_in": "r²SCAN", "starting_structure": "a calculated one from the Materials Project"}, "ground_state": {"method": "r²SCAN", "program": "our DFT code", "energy_above_hull_meV_per_atom": 20, "magnetic_order": "none"}, "run_times": {"this_property": ["Our DFT code, r²SCAN single point with Bader charges (20 atoms, 432 k-points): 15 s on 16 vCPUs (AMD EPYC)."]}}